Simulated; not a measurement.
{"formula": "HfTiN", "space_group": "Cmmm", "property": "surface energy and work function", "of": {"face": "(0 1 0)", "termination": "Hf, with Ti2N2 at 1.57 Å beneath it as cut"}, "method": {"name": "r²SCAN on a slab", "program": "dft", "known_error": "In our r²SCAN tests, work functions were 0.2 eV too low on average and up to 0.7 (37 faces of 16 crystals), and five elements' mean surface energies within 21% of measurement; compounds' are untested."}, "notes": ["The surface stress is rough: in our test on one face of a metal, it went from 0.8 to 1.9 N/m with the mesh and the thickness.", "The cut breaks 36.3 Hf–Ti (3.04 Å), 9.1 Hf–Hf (3.56 Å) and 9.1 Hf–N (2.19 Å) bonds per nm², for the two new faces together.", "The slab is bare and stoichiometric. A learned potential (PET-OMat) chose its cut and starting positions, from which r²SCAN relaxed it. A reconstruction may have been missed, and no other thickness was tried.", "The values leave out spin–orbit coupling."], "structure": {"cell": {"a": 7.005, "b": 7.522, "c": 3.144}, "sites": [["Hf", "4i", 0, 0.2916, 0], ["Ti", "4h", 0.1986, 0, 0.5], ["N", "2a", 0, 0, 0], ["N", "2c", 0.5, 0, 0.5]], "relaxed_in": "r²SCAN", "starting_structure": "a calculated one from the Open Quantum Materials Database", "slab": {"atoms": 24, "thickness_A": 15.0, "surface_cell": {"a": 3.14, "b": 7.0, "gamma": 90.0}}}, "values": {"surface_energy_J_per_m2": 2.8, "work_function_eV": 3.58, "tensile_surface_stress_averaged_over_directions_N_per_m": 2.0, "outer_atoms_move_out_from_slab_middle_A": {"Hf": -0.15}}, "ground_state": {"method": "r²SCAN", "program": "dft", "energy_above_hull_meV_per_atom": 19, "magnetic_order": "none"}, "notes_on_the_results": {"notes": ["Another cut of this face gives 2.39 J/m², as the mean of its two sides.", "Another cut of this face gives 2.53 J/m², as the mean of its two sides."]}, "run_times": {"this_property": ["The learned potential PET-OMat, first guess at the structure, which DFT may not use (6 atoms): 15 s on 4 vCPUs (AMD EPYC).", "The learned potential PET-OMat, screening and relaxations of candidate slabs, 3 runs (at most 112 atoms): from 31 s (1 face) to 2.6 min (13 faces) on 16 vCPUs (AMD EPYC), summing to 3.8 min.", "r²SCAN relaxation in a fixed cell, 6 runs (cell with vacuum): from 23 s (24 atoms, 60 k-points, 5 steps) to 2.4 min (36 atoms, 48 k-points, 7 steps) on 16 vCPUs, summing to 7.9 min.", "r²SCAN relaxation in a fixed cell (48 atoms, 36 k-points, cell with vacuum, 6 steps): 7 s on one H100 GPU.", "r²SCAN single point, 3 runs: from 40 s (6 atoms, 2,736 k-points) to 4.0 min (24 atoms, 144 k-points, cell with vacuum) on 4 vCPUs, summing to 5.8 min.", "r²SCAN single point, 9 runs: from 16 s (6 atoms, 2,592 k-points) to 2.5 min (36 atoms, 108 k-points, cell with vacuum) on 16 vCPUs, summing to 10 min.", "r²SCAN single point (48 atoms, 72 k-points, cell with vacuum): 6 s on one H100 GPU.", "Together these used 6.2 vCPU-hours and 13 s of an H100.", "These runs were for 7 cuts of its faces together."]}}